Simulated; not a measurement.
{"material": "Mo3Sn", "structure_type": "space group Pm-3n", "space_group": "Pm-3n (223)", "method": "Plane-wave PAW DFT, on a perfect, fully ordered crystal. r²SCAN, PBEsol and RPBE each relaxed it at 0 K within its space group, and searched its primitive cell for a lower electronic or magnetic state. Each keeps its own lattice. The main method is r²SCAN, whose lattice and moments any further method takes, with no such search. Spin–orbit coupling is left out unless it's named. Each film or square line is a flawless single crystal at 295 K, with the bulk's bands, and with walls that are assumed to scatter every electron diffusely. Grain boundaries, liners, surface states and confinement are left out, so the narrowest widths only show that model's limit. It's solved in the relaxation-time approximation, in which each state takes the transport time of the nearest patch of the Fermi surface in the bulk's full Boltzmann solution for scattering by phonons. A mean is over 192 evenly spread orientations, as for long grains in series.", "lab_check": "This model passed its lab check on elemental metals' films. With diffuse faces the main method differed from 16 measured rises in resistivity of thin single-crystal films, of 6 elemental metals and nearly all from one laboratory, by 39% on average (12 too low), where our limit for passing is 50%, and gave about half of the one magnet's. It differed from 12 less certain values by a factor of 1.5 on average. An earlier study of this model missed a stricter limit on more films. Lines are unchecked. No compound has a firm check.", "conventional_cell_by_method": {"r²SCAN": {"a_A": 5.0933}, "PBEsol": {"a_A": 5.0631}, "RPBE": {"a_A": 5.1439}}, "primitive_cell_in_r²SCAN": {"vectors_A": [[5.0933, 0.0, 0.0], [0.0, 5.0933, 0.0], [0.0, 0.0, 5.0933]], "fractional_sites": [["Mo", 0.25, 0.0, 0.5], ["Mo", 0.75, 0.0, 0.5], ["Mo", 0.5, 0.25, 0.0], ["Mo", 0.5, 0.75, 0.0], ["Mo", 0.0, 0.5, 0.25], ["Mo", 0.0, 0.5, 0.75], ["Sn", 0.0, 0.0, 0.0], ["Sn", 0.5, 0.5, 0.5]]}, "largest_difference_from_a_fuller_solution_on_the_Cartesian_axes_at_5_to_20_nm_percent": {"r²SCAN": 0.2, "PBEsol": 0.2, "RPBE": 0.2, "r²SCAN with spin–orbit coupling": 0.2}, "widths_nm": [2, 3, 4, 5, 7, 10, 15, 20, 30, 50], "mean_resistivity_uohm_cm": {"r²SCAN": {"bulk": 17.7, "film": [39.8, 32.9, 29.2, 26.9, 24.2, 22.1, 20.5, 19.8, 19.0, 18.5], "line": [65.0, 49.2, 41.2, 36.3, 30.8, 26.6, 23.4, 21.9, 20.4, 19.2]}, "PBEsol": {"bulk": 17.1, "film": [39.1, 32.2, 28.6, 26.3, 23.6, 21.6, 20.0, 19.2, 18.5, 17.9], "line": [64.1, 48.5, 40.5, 35.7, 30.2, 26.0, 22.8, 21.3, 19.8, 18.7]}, "RPBE": {"bulk": 19.8, "film": [42.8, 35.5, 31.7, 29.3, 26.5, 24.4, 22.7, 21.9, 21.2, 20.6], "line": [68.4, 52.1, 43.9, 38.9, 33.2, 28.9, 25.7, 24.1, 22.6, 21.4]}, "r²SCAN with spin–orbit coupling": {"bulk": 18.2, "film": [40.7, 33.6, 29.9, 27.6, 24.8, 22.7, 21.1, 20.3, 19.5, 19.0], "line": [66.1, 50.1, 42.0, 37.1, 31.4, 27.2, 24.0, 22.4, 20.9, 19.8]}}, "least_and_most_of_the_orientations_tried_in_r²SCAN_uohm_cm": {"film": {"5 nm": [25.9, 27.7], "10 nm": [21.7, 22.5], "20 nm": [19.6, 19.9]}, "line": {"5 nm": [35.3, 37.5], "10 nm": [26.2, 27.2], "20 nm": [21.7, 22.1]}}, "by_top_face_in_r²SCAN_uohm_cm": {"(001), with the current along [100]": {"film": {"5 nm": 27.7, "10 nm": 22.5, "20 nm": 19.9}, "line": {"5 nm": 37.5, "10 nm": 27.2, "20 nm": 22.1}}, "(001), with the current at right angles to [100]": {"film": {"5 nm": 27.7, "10 nm": 22.5, "20 nm": 19.9}, "line": {"5 nm": 37.5, "10 nm": 27.2, "20 nm": 22.1}}, "(110), with the current along [001]": {"film": {"5 nm": 27.1, "10 nm": 22.3, "20 nm": 19.8}, "line": {"5 nm": 37.3, "10 nm": 27.0, "20 nm": 22.1}}, "(110), with the current at right angles to [001]": {"film": {"5 nm": 25.9, "10 nm": 21.7, "20 nm": 19.6}, "line": {"5 nm": 36.1, "10 nm": 26.5, "20 nm": 21.8}}, "(111), with the current along [10-1]": {"film": {"5 nm": 26.5, "10 nm": 22.0, "20 nm": 19.7}, "line": {"5 nm": 36.1, "10 nm": 26.5, "20 nm": 21.8}}, "(111), with the current at right angles to [10-1]": {"film": {"5 nm": 26.5, "10 nm": 22.0, "20 nm": 19.7}, "line": {"5 nm": 36.0, "10 nm": 26.4, "20 nm": 21.8}}}, "mean_resistivity_of_a_10_nm_line": {"range_across_methods_as_percent_of_their_mean": 11.0, "over_copper's_in_the_same_functional": {"r²SCAN": 3.27, "PBEsol": 3.24, "RPBE": 3.33, "r²SCAN with spin–orbit coupling": 3.35}}, "mean_resistivity_of_a_5_nm_line": {"range_across_methods_as_percent_of_their_mean": 8.7, "over_copper's_in_the_same_functional": {"r²SCAN": 2.5, "PBEsol": 2.49, "RPBE": 2.52, "r²SCAN with spin–orbit coupling": 2.55}}, "run_times": ["r²SCAN relaxation of the crystal, with a search for lower electronic states, in the DFT code (8 atoms): 39 s on 32 vCPUs (Intel Xeon).", "PBEsol relaxation of the crystal, with a search for lower electronic states, in the DFT code (8 atoms): 55 s on 32 vCPUs (Intel Xeon).", "RPBE relaxation of the crystal, with a search for lower electronic states, in the DFT code (8 atoms): 41 s on 32 vCPUs (Intel Xeon).", "r²SCAN phonons and phonon-limited resistivity, in the DFT code (8 atoms): 47 s on one H100.", "PBEsol phonons and phonon-limited resistivity, in the DFT code (8 atoms): 696 s on 32 vCPUs (Intel Xeon).", "RPBE phonons and phonon-limited resistivity, in the DFT code (8 atoms): 661 s on 32 vCPUs (AMD EPYC 9755).", "r²SCAN with spin–orbit coupling phonons and phonon-limited resistivity, in the DFT code (8 atoms): 4,053 s on 32 vCPUs (Intel Xeon)."]}